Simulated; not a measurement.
{"formula": "Ba2YMn3O8", "space_group": "P4/mmm", "property": "magnetic moments under pressure", "method": {"name": "r²SCAN+U (U = 1.7 eV on Mn), from cells of slightly less and more volume with the shape and atoms relaxed, at 0 K", "program": "dft", "known_error": "In our tests of r²SCAN on three strongly magnetic metals, the net moment's fall with pressure was within 12% of the measured one in two of them, but three times too small in YFe₂, and in 29 crystals whose d ln m/d ln V was 1 or more, another meta-GGA found no magnetic order in half, and typically differed by a factor of two in the rest."}, "notes": ["The remaining notes are on the crystal's structure and ground state.", "r²SCAN+U can choose the wrong magnetic order, or give one to a crystal that really has none."], "caution": "The crystal's structure or ground state is in some doubt; see the notes after the results.", "values": {"log_moment_slope_with_log_volume": 0.34, "hydrostatic_bulk_modulus_GPa": 139}, "structure": {"cell": {"a": 3.923, "c": 11.612}, "sites": [["Ba", "2g", 0, 0, 0.335], ["Y", "1a", 0, 0, 0], ["Mn", "1d", 0.5, 0.5, 0.5], ["Mn", "2h", 0.5, 0.5, 0.1566], ["O", "2e", 0, 0.5, 0.5], ["O", "2h", 0.5, 0.5, 0.3288], ["O", "4i", 0, 0.5, 0.1203]], "relaxed_in": "r²SCAN+U (U = 1.7 eV on Mn)", "starting_structure": "a calculated one from the Materials Project"}, "ground_state": {"method": "r²SCAN+U", "program": "dft", "energy_above_hull_meV_per_atom": 9, "magnetic_order": "antiferromagnetic", "kind_of_order_is_decided_in_this_method": false}, "notes_on_the_results": {"notes": ["With 2% less and more volume (steps of 0.02 in ln V), and the shape and atoms relaxed, in the same magnetic order, the pressure changes by +2.90 and −2.65 GPa, which is a bulk modulus of 139 GPa. Each 1% of volume changes a by 0.25% and c by 0.49%.", "The integral of the spin density's size, which is 0.91 μB per atom, changes by −0.66% when squeezed and by +0.69% when stretched, so d ln m/d ln V is 0.34.", "The remaining notes are on the crystal's structure and ground state.", "The Mn ions lie on a symmetry axis and, by a rough count from the net moment, may have their d level partly filled, and no run started from a Jahn–Teller distortion that alternates from ion to ion. So r²SCAN+U could have missed a gap that needs such a distortion, or an order of the orbitals or charges.", "The crystal comes out as a metal with its U, which suits insulators: a U favours moments, and an order of charges or orbitals that would open a gap can be missed."]}, "run_times": {"this_property": ["r²SCAN+U relaxation in a fixed cell, 5 runs (28 atoms, 324 k-points, spin-polarised): from 64 s (3 steps) to 2.1 min (4 steps) on 16 vCPUs (Intel Xeon), summing to 8.0 min."]}}